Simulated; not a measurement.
{"formula": "InAsS3", "space_group": "Cmc2_1", "property": "relaxed structure and formation energy", "method": {"name": "r²SCAN+rVV10", "program": "dft", "known_error": "On layered crystals in our tests, it missed measured formation enthalpies by 0.08 eV per atom and volumes by 1.9% on average. Its competing phases and elements may have used one too. Put on one zero, their energies agreed within 0.13 meV per atom in nine of ten, but about one magnetic run in fifty ended in another state."}, "notes": ["A learned potential took the relaxation's first steps, and DFT finished it. No distortion of lower symmetry was looked for, except any that an order of spins or orbitals brings, so the crystal may be unstable against one.", "The hull is built from a list of measured and predicted phases of these elements, in the same method. Most of those were relaxed by a learned potential and then loosely by DFT, which in a few left the potential's cell as it was.", "A label such as S1 counts that element's sites, in the structure's order.", "The formation energy is relative to fcc In, grey As and orthorhombic S₈.", "The gap in r²SCAN+rVV10 is typically 20 to 30% too narrow, by our tests."], "caution": "Some of these results are doubtful; see the notes after them.", "structure": {"cell": {"a": 3.692, "b": 18.704, "c": 6.313}, "sites": [["In", "4a", 0, 0.164, 0], ["As", "4a", 0, 0.3546, 0.001], ["S", "4a", 0, 0.0803, 0.3419], ["S", "4a", 0, 0.2505, 0.6501], ["S", "4a", 0, 0.4137, 0.3225]], "relaxed_in": "r²SCAN+rVV10", "before_relaxation": {"source": "a calculated one from the Alexandria database", "space_group": "Cmc2_1", "cell": {"a": 3.723, "b": 19.961, "c": 6.421}, "sites": [["In", "4a", 0, 0.1669, 0], ["As", "4a", 0, 0.3461, 0.0002], ["S", "4a", 0, 0.0914, 0.3438], ["S", "4a", 0, 0.2508, 0.6503], ["S", "4a", 0, 0.4043, 0.3188]]}}, "values": {"formation_energy_eV_per_atom": -0.432, "energy_above_hull_meV_per_atom": 40, "cohesive_energy_eV_per_atom": 3.42, "band_gap_eV": 1.12, "gap_is_direct": false, "least_direct_gap_eV": 1.67, "density_g_per_cm3": 4.36, "volume_Å3_per_atom": 21.8, "magnetic_order": "none", "dimensions_of_bonding": 2, "is_polar": true, "nearest_neighbours_Å": {"As–S": 2.31, "In–S": 2.6}, "neighbours": {"In": "6 S at 2.60 to 2.74 Å [InS₆ octahedron, angles 86 to 94°]", "As": "6 S (3 at 2.31 to 2.43 and 3 at 2.86 to 2.95 Å)", "S1": "2 As at 2.43 Å and 1 In at 2.67 Å", "S2": "3 In (2 at 2.62 and 1 at 2.74 Å) and 3 As (2 at 2.86 and 1 at 2.95 Å)", "S3": "1 As at 2.31 Å and 2 In at 2.60 Å"}, "shortest_distances_of_other_pairs_Å": {"In–In": 3.69}, "lowest_mixture_of_other_formulas": [{"formula": "As2S3", "space_group": "P2_1/c", "share_of_atoms": 0.5, "formation_energy_eV_per_atom": -0.172, "structure_is_from": "the Materials Project"}, {"formula": "In2S3", "space_group": "I4_1/amd", "share_of_atoms": 0.5, "formation_energy_eV_per_atom": -0.772, "structure_is_from": "the Materials Project"}], "energy_above_that_mixture_meV_per_atom": 40}, "notes_on_the_results": {"notes": ["In a separate calculation of its elastic constants at 0 K, a strain lowered the structure's energy, so it came out mechanically unstable. These values are for it undistorted.", "The strongest bonds, judged by their lengths, form layers, and the shortest contact between those is S–S at 3.62 Å.", "Another structure of this formula, one built by analogy with a form of InSbS₃, in space group Pnma, lies 3 meV per atom above the crystal, which counts as a tie, and its volume is about 6% larger.", "No moments survive from a start with parallel spins.", "The band gap is indirect, from a point near k = (0.2, 1, 0) to Γ. The least direct gap lies at a point near k = (0, 0, 0.25). Here k is in the reciprocal axes of the conventional cell."]}, "run_times": {"relaxation_and_ground_state": ["The learned potential PET-MAD, first guess at the structure, which DFT may not use (10 atoms): 12 s on 4 vCPUs (AMD EPYC).", "r²SCAN+rVV10 single point (10 atoms, 36 k-points, spin-polarised): 14 s on 4 vCPUs (AMD EPYC).", "r²SCAN+rVV10 relaxation (10 atoms, 36 k-points, 8 steps): 21 s on 4 vCPUs (AMD EPYC).", "r²SCAN+rVV10 relaxation (10 atoms, 200 k-points, 5 steps): 8 s on 16 vCPUs (AMD EPYC).", "r²SCAN+rVV10 single point with band energies, 3 runs (10 atoms, 40 k-points): from 9 s (bands at 8 k-points) to 19 s (bands at 63 k-points) on 4 vCPUs (AMD EPYC), summing to 43 s.", "Together these used 8.1 vCPU-minutes."]}}